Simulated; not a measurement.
{"fragment": "H2", "formula": "H2", "covered_by": "O*, 8 in the cell, or 7.9 a nm²", "face": "Ru(0001)", "about": "Part of a network of reactions for the thermal atomic layer deposition of Ru on itself. The slab was cut from the crystal at rev-vdW-DF2's lattice (a = 2.711, c = 4.276 Å), and is 6.4 Å thick, with its lowest 50% of atoms held. In rev-vdW-DF2's tests of this slab with Cl, CO and an adatom, a finer k-mesh than the energies' moved an energy of adsorption by up to 0.01 eV (0.5%), a wider cell (where the site was the same) by 0.01 eV (0.6%), and more held layers by 0.07 eV (3.3%), where the percentages are of those energies' mean size.", "method": "Plane-wave PAW DFT in our DFT code. rev-vdW-DF2 made the structures and vibrations, from starts that learned potentials proposed, and r²SCAN+rVV10, optB88-vdW and RPBE are single points on those structures. optB88-vdW is close kin to rev-vdW-DF2, so their agreement shows little. RPBE has no dispersion, so it binds large fragments too weakly, to the slab and to each other. A star marks what is adsorbed. Energies are electronic, with no zero-point energy unless they say so. PET-MAD ran with D3 dispersion. The slab is Ru64, with its lowest 32 atoms held, in a cell of 1.02 nm² by 22.5 Å, with a dipole correction. Its k-mesh is 2×2 shifted for structures and 3×3 shifted for energies, which are extrapolated from a Gaussian smearing of 0.2 eV. Each energy had a search for lower electronic states. rev-vdW-DF2's also tested for a magnet, and the other methods have spin only where it found one. In a bond or a structure the slab's atoms are marked (s) and the layer's (l), and z is from the slab's highest atom under the layer alone. Atoms count as bonded within 1.22 times the sum of their covalent radii plus 0.1 Å, and hollows of different stacking aren't told apart. Wavenumbers are with the slab held still, so by the reduced mass the stretch of a bond to one of its atoms is too low, by up to about half where that atom is much the lighter. The layer is held still too, so the stretch of a heavy atom's bond to one of its light atoms can be several times too low. The layer's copies are spectators, and whatever the equation names is added to them. Every structure has that same count, which stay whole on the slab but are arranged anew, and its energy is taken against the layer alone, as its own search arranged it, which needn't be the lowest way. What is added can squeeze the spectators into the rest of a small cell, which can cost more than on a wide face at this coverage. Only a metal atom that is added, bare or in a complex, may bond to spectators, and not if one of its ligands is their like. Any other bond to one counts as another species, and so as another step. Whether such a layer would form, or last at a process's temperature, isn't tested here.", "the_layer_alone_in_rev-vdW-DF2": {"copies_by_their_bonds": {"O to 3 Ru": 8}}, "known_errors": ["Against 9 binding energies of H, O and small molecules on Ru, Rh and Ir, derived from measurements, the mean absolute error was 0.33 eV (29% of the mean size) in rev-vdW-DF2, 0.49 (43%) in r²SCAN+rVV10, 0.33 (29%) in optB88-vdW and 0.29 (25%) in RPBE. In rev-vdW-DF2, all of them were too strong. RPBE's error is mostly that of NH₃ and two alkanes, which it binds too weakly or not at all. In rev-vdW-DF2, 7 differences between them of over 0.2 eV (0.61 on average) were 25% off, and 100% had the right sign. So rev-vdW-DF2 missed our pass mark (0.2 eV and 25%, with differences under 50% off and 85% right in sign). Trends between faces are barely tested. No measured case had a halogen, a precursor or a large ligand, or was on Mo or a compound.", "That check is of clean faces. Among spectators only two values were checked, water's binding among O on Ru and CO's barrier to burning among O on Rh (with 0.44 of a layer, against the measured 0.5), and the mean absolute error was 0.18 eV (20% of the mean size) in rev-vdW-DF2, 0.33 (37%) in r²SCAN+rVV10, 0.18 (21%) in optB88-vdW and 0.27 (30%) in RPBE. These are too few for a pass.", "A lower arrangement may exist. A fragment that is no step's reactant has seldom had such a start.", "Of 161 random states and tops on covered faces, a search twice as long from another seed found one lower by over 0.1 eV for 29 (18%), by 1.12 eV at most, and only a higher one for 25. It found one for 1 of the 2 that had none.", "In 14 random cases with no spin in the narrower cells, VASP's r²SCAN+rVV10 gave the saddles' heights over their two ends within 0.008 eV of this program's on average (1.0% of their mean size), and 0.04 eV at worst."], "search": "The learned potential PET-MAD relaxed 56 starts, and then 32 changes to the lowest. The starts brought the free molecule down onto the layer or into a hole in it, or took its poses from the clean face, so a lower form may lie behind a barrier. Some were set aside, as it left the surface (23 starts). Another learned potential relaxed the lowest again. DFT relaxed 4 of the proposed structures.", "reaction": "H2(g) → H2*", "its_energy_eV": {"covered": {"rev-vdW-DF2": -0.33, "r²SCAN+rVV10": -0.45, "optB88-vdW": -0.26, "RPBE": -0.12, "range": "0.33 eV, 114% of their mean size (0.19 eV without RPBE)", "signs": "agree"}, "clean": {"rev-vdW-DF2": -0.52, "r²SCAN+rVV10": -0.69, "optB88-vdW": -0.44, "RPBE": -0.28}}, "rise_from_the_clean_face_eV": {"rev-vdW-DF2": 0.19, "r²SCAN+rVV10": 0.24, "optB88-vdW": 0.18, "RPBE": 0.16, "range": "0.08 eV, 42% of their mean size (0.06 eV without RPBE)", "signs": "agree"}, "entrance": "PET-MAD pressed the molecule through the layer onto the slab and lifted it off in several ways, and DFT relaxed only the highest point of the lowest one or two, with the height of its centre held and springs that keep its bonds from stretching far, which can raise it. A point whose layer then moved by over 0.8 Å is passed over, so the easiest way in may be lower. It lay 2.0 Å from the slab, and at 0.10 eV against the free molecule in rev-vdW-DF2. So no clear barrier over the gas was seen, but the potential may hide one further in.", "in_rev-vdW-DF2": {"bonded": "H to 1 Ru (×2)", "bonded_on_the_clean_face": "H to 1 Ru (×2)", "bonds_to_the_slab_Å": {"H1–Ru(s)": [1.82], "H2–Ru(s)": [1.82]}, "own_bonds_Å": {"H1–H2": 0.85}, "bader_charge_e": 0.03, "bader_charges_e": {"H1": 0.02, "H2": 0.01}, "work_function_eV": {"the_layer_alone": 6.06, "with_it": 5.96}, "wavenumbers_cm-1": "166 369 393 826 1468 2969", "to_the_nearest_spectators_Å": ["H2–O(l) 2.74", "H1–O(l) 2.78", "H1–O(l) 2.95"], "structure_Å": "H1 0.00 0.00 1.65; H2 -0.82 -0.21 1.69; Ru(s) -0.48 -0.13 -0.10; O(l) -3.09 -1.64 1.16; O(l) 2.17 -1.66 1.14; O(l) -0.41 2.88 1.13"}, "doubts": ["Some of these results are doubtful; see the notes after them."], "notes_on_the_results": {"doubts": ["On PET-MAD 9 of 40 starts of H2* on the clean face broke up, so it may split as it lands. Its state is only the lowest that stayed whole."]}, "run_times": ["a search for a fragment's layers with the learned potential PET-MAD (82 atoms): 707 s on 16 vCPUs (AMD EPYC).", "anneals by molecular dynamics, and relaxations with a learned potential, and not DFT (72 atoms): 100 s on one shared H100.", "relaxations with a learned potential, and not DFT, 2 runs (72 to 74 atoms): 1 s each on one shared H100.", "rev-vdW-DF2 relaxation of a slab in our DFT code, 8 runs (72 to 74 atoms): 32 to 101 s each on 16 vCPUs (AMD EPYC).", "rev-vdW-DF2 single point on a slab in our DFT code, with a search for lower electronic states, 4 runs (72 to 74 atoms): 19 to 394 s each on 16 vCPUs (AMD EPYC).", "a search for a fragment's poses with the learned potential PET-MAD (66 atoms): 158 s on 16 vCPUs (AMD EPYC).", "a search for a fragment's poses among spectators with the learned potential PET-MAD (74 atoms): 216 s on 16 vCPUs (AMD EPYC).", "r²SCAN+rVV10 single point on a slab in our DFT code, with a search for lower electronic states, 3 runs (72 to 74 atoms): 113 to 194 s each on 16 vCPUs (AMD EPYC).", "optB88-vdW single point on a slab in our DFT code, with a search for lower electronic states, 3 runs (72 to 74 atoms): 36 to 60 s each on 16 vCPUs (AMD EPYC).", "RPBE single point on a slab in our DFT code, with a search for lower electronic states, 3 runs (72 to 74 atoms): 29 to 60 s each on 16 vCPUs (AMD EPYC).", "rev-vdW-DF2 force constants of an adsorbate by finite differences in our DFT code (74 atoms): 220 s on 16 vCPUs (AMD EPYC).", "rev-vdW-DF2 relaxation with a molecule's height held in our DFT code, with the learned potential PET-MAD choosing the steps, 2 runs (74 atoms): 48 to 75 s each on 16 vCPUs (AMD EPYC)."]}